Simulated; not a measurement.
{"property": "capture of carriers at a defect's level", "host": "Hf₀.₅Zr₀.₅O₂ in hafnia's polar orthorhombic form, with Hf and Zr in alternate (001) planes", "formula": "HfZrO4", "space_group": "Pc", "defect": "Ga on a site of Hf next to Ti on a site of Hf", "symbol": "Ga_Hf–Ti_Hf", "level": "(+2/+1)", "series": ["Capture at the levels of Ga_Hf–Ti_Hf in Hf₀.₅Zr₀.₅O₂ in hafnia's polar orthorhombic form, with Hf and Zr in alternate (001) planes", "Capture at the (+2/+1) level of Ga_Hf in Hf₀.₅Zr₀.₅O₂ in hafnia's polar orthorhombic form, with Hf and Zr in alternate (001) planes, alone and with a neighbouring defect", "Capture at the (+2/+1) level of Ti_Hf in Hf₀.₅Zr₀.₅O₂ in hafnia's polar orthorhombic form, with Hf and Zr in alternate (001) planes, alone and with a neighbouring defect"], "method": "Every value is calculated by DFT, and not measured, in our plane-wave PAW DFT code. Each is under its method's name: the screened hybrid HSE06; DD-r²SCAN, which is r²SCAN with a share of 1/ε∞ = 0.205 of unscreened exact exchange; the middle-range hybrid HISS; or plain r²SCAN, whose gap is too narrow. The cell has 144 sites, on r²SCAN's lattice, with one mean-value k-point and smooth cutoffs centred on 510 eV (HSE06 and HISS) and 540 eV (DD-r²SCAN and r²SCAN). Each charge's start came from a search of many sites, shapes and spins in r²SCAN and HSE06, on an earlier build. HSE06 relaxed those starts. To find two states that a downhill path joins, one charge's structure is then given the other charge and relaxed. Each method relaxed both states at those spins, and followed each along the line through the minima, with closed shells kept unpolarised. Lower electronic states were searched for at both minima's structures, and not at the other points. The points take a looser SCF tolerance than the default, which moved a test's energy by under 0.2 meV. Where the carrier leaves its orbital on the defect, the difference of the two curves is extended as a straight line. Levels have Kumagai and Oba's correction (Phys. Rev. B 89, 195205), and count from that method's own band edges. The ions beyond the cell are added, as a second vibration that a point charge displaces, to the relaxation energies, Huang–Rhys factors, light, barriers and cross-sections. Cross-sections follow Alkauskas, Yan and Van de Walle (Phys. Rev. B 90, 075202), on each method's anharmonic curves. All take HSE06's electron–phonon coupling with the bands within 26 meV of the edge, uncorrected for the cell's charge, and a point charge's Sommerfeld factor at HSE06's harmonic mean mass. That analysis is by our own code. There is no spin–orbit coupling, dispersion term, vibrational entropy or narrowing of the gap by vibrations.", "lab_check": {"result": "This kind missed most of the marks that were set before it was compared with measurements. Only its levels passed. The figures are HSE06's, mostly for Si, Ge and GaN, and no gate oxide or silicon nitride was checked.", "levels": "Passed in HSE06 and DD-r²SCAN, and missed in the other two. 55 of 57 were found, and missed by 0.13 eV on average (10% of the gap), and by up to 0.67. DD-r²SCAN's missed by 0.13, HISS's by 0.18 and r²SCAN's by 0.28. Differences within a host missed by 0.14 eV, which is 90% of their mean size, though those over 0.2 eV had the right sign in 93% of pairs. The only three in oxides (Ga₂O₃ and ZnO) were all about 0.4 eV too shallow (34 to 71% of their depth). HSE06's gaps of GaN and AlN are 8% too narrow, and the other hybrids' 5 to 16% too wide. Oxides' gaps may be further off.", "relaxation_energies": "Missed. 20 were too large by 0.17 eV on average (53% of the measured mean), as an offset and not a factor, and the other hybrids' were larger still. In GaN about 0.07 eV of that comes from how the measured ones are defined. Changes within a host were good to 28%, and those over 0.1 eV had the right sign in 96% of pairs. Ten phonon energies were 37% too low, largely as they leave out the ions beyond the cell.", "light": "Missed. All 16 energies were too low, by 0.45 eV on average (17%; DD-r²SCAN's missed by 12% and HISS's by 11%) and by up to 1.3 in ZnO, though changes over 0.2 eV within a host all had the right sign. Ten widths in GaN were within 11% on average, but their order was unreliable.", "cross_sections": "Missed badly. 30 of 44 got a value. The 16 that release under three times their relaxation energy were off by a median factor of 10, and by up to 10⁵. The other 14 were off by a median factor of about 6,000, and by up to 10¹⁰ or more, nearly all too low, as were all 7 at attractive centres.", "barriers": "Missed. The cross-sections' own had a value for only 11, which missed by 0.02 eV on average, or as much as their size. Of the 16 classical barriers on the curves, 8 were under 0.1 eV, and the rest were 0.12 to 2.3 eV. So a high barrier or a small cross-section here doesn't show that the real capture is slow."}, "known_error": "A random sample, of 69 levels of 25 defects, was repeated in HSE06 in a cell about twice as large, at one k-point. In gaps over 2 eV the levels moved by 0.3% of the gap on average, the relaxation energies by 1.5% of their mean and the barriers by 5% of theirs. In narrower gaps those were 1.3%, 7% and 27%, the last mostly in a few cases. Cross-sections typically moved under twofold, but at worst by over 10⁵ (in Ge). By the later, fuller set of those repeats, about one in nine distances between the minima, and one in seven Huang–Rhys factors, moved by 10% or more. Searching 26 crossings in all coordinates changed their barriers by about 20% of their mean, and lowered 5 by over 0.1 eV. In a small cell, VASP's HSE06 repeated 172 sums of the two relaxation energies to 0.3% of their mean in the wider gaps, and to 0.5% in the narrower. In one more it ended in another electronic state, and was 55% higher. A barrier that rests on an extended curve is rough. Searching 61 defects again, with three times the random moves, found a lower state at 7 of their 183 stable charges (4%).", "definitions": "Q is the mass-weighted distance along the straight line from the higher charge's minimum (x = 0) to the lower's (x = 1). A charge's relaxation energy is its energy at the other's structure above its own minimum. Its phonon energy is from the cell's curvature along Q about that minimum, and its Huang–Rhys factor counts the phonons in its relaxation. A barrier on the curves is the least classical energy at which the two states meet, with the carrier at its band's edge. Tunnelling or a crossing off the line can make a real activation energy far lower, and a repulsive centre's field adds to it. Marcus's is (released − λ)²/4λ, for the mean relaxation energy λ, where the two are within twofold. A capture is inverted if it releases more than the final charge's relaxation energy. Light's energies are vertical ones, between the level and that band's edge. They're given where they lie in the gap and both charges keep the carrier on the defect, and don't show that it glows. A width is at half height, for a Gaussian. It takes one vibration along the line for all those in the cell, and so is narrower than they would give wherever soft and stiff ones both take part. A cross-section is for direct capture by many phonons alone, into one final structure, and is the coefficient over √(3kT/m), with the density-of-states mass. It leaves out capture through excited or hydrogen-like states, other vibrations, Auger capture and light, so a real one can be far larger. The carrier is taken to be in its band, though many oxides trap holes by themselves. A host's atom between the sites, with an empty site beside it, has sometimes just swung aside by about 1 Å, with its bonds whole. A small v is a vacancy.", "notes_with_values_in_HSE06_unless_they_name_another_method": ["In this host HSE06 traps a hole with no defect, about 0.35 eV from its band's edge. So a defect binds one only by as much as its level is deeper than that.", "Some of these results are doubtful; see the notes after them."], "band_gap_eV": {"HSE06": 5.62, "DD-r²SCAN": 6.33, "HISS": 6.49, "r²SCAN": 4.47}, "level_above_valence_band_eV": {"HSE06": 0.41, "DD-r²SCAN": 0.82, "HISS": 0.94, "r²SCAN": -0.25}, "distance_between_the_minima_u½Å": {"HSE06": 2.76, "DD-r²SCAN": 2.81, "HISS": 2.99, "r²SCAN": 2.25}, "longest_move_of_an_atom_Å": {"HSE06": 0.19, "DD-r²SCAN": 0.2, "HISS": 0.24, "r²SCAN": 0.14}, "part_of_each_relaxation_energy_from_ions_beyond_the_cell_eV": 0.29, "states": [{"charge": 2, "net_spin_μB": 3, "structure_in_HSE06": "One Ga lies on a 7-fold site of Hf, with 5 O at 1.89 to 2.08 Å. One Ti lies on a 7-fold site of Hf, with 7 O at 1.85 to 2.19 Å. Those two atoms are 4.08 Å apart.", "relaxation_is_a_rough_one_from_an_extended_curve_in": "HSE06, DD-r²SCAN and r²SCAN", "relaxation_energy_eV": {"HSE06": 1.11, "DD-r²SCAN": 1.27, "HISS": 1.47, "r²SCAN": 0.63}, "phonon_energy_meV": {"HSE06": 33, "DD-r²SCAN": 34, "HISS": 35, "r²SCAN": 27}, "Huang_Rhys_factor": {"HSE06": 29.0, "DD-r²SCAN": 33.0, "HISS": 37.0, "r²SCAN": 16.0}}, {"charge": 1, "net_spin_μB": 2, "structure_in_HSE06": "One Ga lies 0.30 Å from a 7-fold site of Hf, with 5 O at 1.89 to 2.06 Å. One Ti lies on a 7-fold site of Hf, with 7 O at 1.85 to 2.37 Å. Those two atoms are 4.02 Å apart.", "relaxation_energy_eV": {"HSE06": 1.31, "DD-r²SCAN": 1.36, "HISS": 1.47, "r²SCAN": 0.86}, "phonon_energy_meV": {"HSE06": 35, "DD-r²SCAN": 35, "HISS": 35, "r²SCAN": 35}, "Huang_Rhys_factor": {"HSE06": 33.0, "DD-r²SCAN": 34.0, "HISS": 37.0, "r²SCAN": 20.0}}], "electron_capture": {"reaction": "Ga_Hf–Ti_Hf(+2) + e⁻ → Ga_Hf–Ti_Hf(+1)", "centre": "attractive", "energy_released_eV": {"HSE06": 5.2, "DD-r²SCAN": 5.51, "HISS": 5.56, "r²SCAN": 4.71}, "barrier_rests_on_an_extended_curve_in": "HSE06, DD-r²SCAN, HISS and r²SCAN", "barrier_on_the_curves_eV": {"HSE06": "over 2.5", "DD-r²SCAN": "over 2.5", "HISS": "over 2.5", "r²SCAN": "over 2.5"}, "Marcus's_barrier_eV": {"HSE06": "over 2.5", "DD-r²SCAN": "over 2.5", "HISS": "over 2.5", "r²SCAN": "over 2.5"}, "emitted_light_eV": {"HSE06": 3.9, "DD-r²SCAN": 4.15, "HISS": 4.09, "r²SCAN": 3.85}, "its_width_at_0_K_eV": {"HSE06": 0.56, "DD-r²SCAN": 0.57, "HISS": 0.57, "r²SCAN": 0.42}, "doubts_on_the_cross_section": "In HSE06 the capture releases over three times its relaxation energy, where one vibration gives far too little, and other routes usually take over. An attractive centre often captures much faster through its hydrogen-like states.", "direct_multiphonon_cross_section_at_300_K_cm²": {"HSE06": "under 1e-24", "DD-r²SCAN": "under 1e-24", "HISS": "under 1e-24", "r²SCAN": "under 1e-24"}, "in_HSE06": {"coupling_eV_per_u½Å": 0.0057, "coupling_taken_at": "Ga_Hf–Ti_Hf(+2)", "Sommerfeld_factor_at_300_K": 18.0}}, "hole_capture": {"reaction": "Ga_Hf–Ti_Hf(+1) + h⁺ → Ga_Hf–Ti_Hf(+2)", "centre": "repulsive", "energy_released_eV": {"HSE06": 0.41, "DD-r²SCAN": 0.82, "HISS": 0.94, "r²SCAN": -0.25}, "barrier_rests_on_an_extended_curve_in": "DD-r²SCAN and r²SCAN", "barrier_on_the_curves_eV": {"DD-r²SCAN": 0.04, "HISS": 0.05}, "Marcus's_barrier_eV": {"HSE06": 0.13, "DD-r²SCAN": 0.05, "HISS": 0.05, "r²SCAN": 0.33}, "absorbed_light_that_frees_the_carrier_eV": {"HSE06": 1.72, "DD-r²SCAN": 2.18, "HISS": 2.4, "r²SCAN": 0.61}, "direct_multiphonon_cross_section_at_300_K_cm²": {"HSE06": 4.8e-18, "DD-r²SCAN": 1.3e-16, "HISS": 9e-17, "r²SCAN": 8.1e-22}, "its_range_among_the_hybrids_in_decades": 1.4, "in_HSE06": {"coupling_eV_per_u½Å": 0.041, "coupling_taken_at": "Ga_Hf–Ti_Hf(+2)", "Sommerfeld_factor_at_300_K": 0.016, "coefficient_at_300_K_cm³_per_s": 3.6e-11, "cross_section_cm²": {"150 K": 2e-19, "450 K": 2.3e-17}, "its_activation_energy_near_300_K_eV": 0.11}}, "agreement_between_methods": {"the_level_lies": {"in the gap's lower half": "HSE06, DD-r²SCAN and HISS", "outside the gap": "r²SCAN"}, "the_lower_barrier_on_the_curves_is": {"the hole's": "HSE06, DD-r²SCAN, HISS and r²SCAN"}, "the_electron's_capture_is": {"inverted": "HSE06, DD-r²SCAN, HISS and r²SCAN"}, "the_hole's_capture_is": {"not inverted": "HSE06, DD-r²SCAN, HISS and r²SCAN"}, "range_of_λ_among_the_hybrids_as_percent_of_its_mean": 20}, "atoms_in_HSE06": {"orbital_that_takes_the_carrier": "By Löwdin's projections at x = 0.5 and one k-point, which can make like atoms differ, it has 66% on O12 (mostly p) and 7% on O14 (mostly p), and 4% on the half of the atoms that is furthest from the defect.", "bonds_and_near_distances_that_change_most_Å_from_+2_to_+1": ["O11–Ti1 2.138 → 2.369", "O12–Ti1 2.195 → 2.016", "O13–Zr1 2.160 → 2.301", "Zr1–O12 2.196 → 2.057", "Zr2–O12 2.292 → 2.157", "O3–Ti1 1.918 → 1.995"], "columns": "atom | place at x = 0, in Å from the defect's middle | move to x = 1, in Å | moments at x = 0 and 1, in μB | Bader charges likewise", "nearest_atoms": ["Ga1 | -1.32 -1.55 0.14 | 0.01 0.01 0.01 | 0.01 0.01 | 2.04 2.03", "Ti1 | 1.32 1.55 -0.14 | 0.04 -0.09 0.17 | -0.03 -0.02 | 2.42 2.43", "O1 | 0.82 -0.06 -0.90 | 0.03 0.00 0.01 | 0.51 0.48 | -0.94 -0.97", "O2 | -2.69 -2.39 1.14 | 0.01 -0.01 0.00 | 0.00 0.00 | -1.36 -1.36", "O3 | 2.29 2.67 -1.35 | -0.01 -0.04 0.05 | 0.00 0.00 | -1.32 -1.34", "O4 | 0.04 2.27 1.13 | -0.03 0.04 -0.01 | 0.03 0.00 | -1.32 -1.33", "O5 | -0.34 -2.49 -1.25 | -0.01 0.01 0.00 | 0.00 0.00 | -1.37 -1.37", "O6 | -0.76 -0.40 1.61 | -0.03 0.03 -0.01 | 0.06 0.03 | -1.32 -1.34", "O7 | -2.07 0.06 -0.78 | -0.01 0.00 -0.01 | 0.84 0.84 | -0.80 -0.80", "O8 | -0.10 -2.83 1.24 | 0.04 0.07 0.00 | 0.00 0.00 | -1.36 -1.37", "O9 | 2.57 2.65 1.14 | 0.01 0.03 0.03 | 0.00 0.00 | -1.35 -1.35", "O10 | 2.93 0.33 -0.75 | 0.06 -0.03 -0.04 | 0.47 0.46 | -1.07 -1.07", "O11 | -0.29 2.29 -1.33 | -0.06 0.03 -0.03 | 0.03 0.03 | -1.34 -1.35", "O12 | 1.79 0.33 1.62 | 0.02 0.05 0.04 | 0.79 0.00 | -0.82 -1.32", "Zr1 | 0.90 -1.49 2.48 | 0.07 0.15 -0.04 | 0.01 0.00 | 2.75 2.75", "Zr2 | 3.65 1.37 2.46 | -0.05 -0.07 -0.03 | 0.00 0.00 | 2.74 2.75", "O13 | -0.31 -2.75 3.75 | 0.00 0.01 0.00 | 0.00 0.00 | -1.38 -1.38", "O14 | 4.37 -0.35 1.68 | 0.08 -0.03 0.00 | 0.05 0.00 | -1.34 -1.36"]}, "curves_in_HSE06": {"columns": "x | Q in u½Å | the cell's energy in eV above its own minimum, of Ga_Hf–Ti_Hf(+2) | of Ga_Hf–Ti_Hf(+1). Brackets mark a point that the curve leaves out, as one charge's electrons are changing their state there or before it, and a dash one that wasn't obtained.", "points": ["-1.54 | -4.27 | 2.618 | –", "-1.15 | -3.18 | 1.412 | –", "-0.77 | -2.12 | 0.610 | –", "-0.38 | -1.06 | 0.149 | (1.277)", "0.00 | 0.00 | 0.000 | 1.019", "0.25 | 0.69 | 0.060 | 0.582", "0.50 | 1.38 | 0.231 | 0.263", "0.75 | 2.07 | 0.486 | 0.067", "1.00 | 2.76 | (0.635) | 0.000", "1.36 | 3.77 | (0.772) | 0.150", "1.72 | 4.75 | (1.209) | 0.617", "2.07 | 5.72 | (1.981) | 1.420", "2.42 | 6.68 | (3.151) | 2.625"]}, "host_crystal": {"primitive_cell_Å": ["0.0000 5.0511 0.0000", "-0.0077 0.0000 5.0781", "5.2654 0.0000 -0.0080"], "supercell_matrix": [[-2, 1, -1], [1, -2, -1], [-1, -2, 1]], "nearest_image_Å": 12.5, "means_over_directions_in_r²SCAN": {"optical_permittivity": 4.88, "static_permittivity": 23.6, "mean_longitudinal_optical_phonon_meV": 83}, "masses_of_one_band_and_valley_in_HSE06": {"electron": {"density_of_states": 1.8, "harmonic_mean": 1.8}, "hole": {"density_of_states": 2.5, "harmonic_mean": 1.7}}}, "notes_on_the_results": {"notes_with_values_in_HSE06_unless_they_name_another_method": ["The search for starts, in HSE06 or r²SCAN, met a state well under its own lowest Ga_Hf–Ti_Hf(+2), at this charge or another, in which the host had rearranged further or another defect had formed. That state wasn't taken as a start.", "In the search for starts Ga_Hf–Ti_Hf(+2) had another spin within 0.1 eV, so its spin is undecided.", "The search for starts, in HSE06 or r²SCAN, met a state well under its own lowest Ga_Hf–Ti_Hf(+1), at this charge or another, in which the host had rearranged further or another defect had formed. That state wasn't taken as a start.", "In r²SCAN the level lies outside the gap, so one of the two charges would give up its carrier to a band.", "With no defect, this host traps two holes in HSE06 as an O–O bond, and this level is little deeper than that, if at all. "]}, "run_times": ["HSE06 relaxation and search for lower electronic states in our DFT code, 3 runs (144 atoms): 40 to 55 s each on one H100.", "HSE06 in our DFT code: both charges' relaxations, the points of both curves, and the searches for lower electronic states (144 atoms): 305 s on one H100.", "HSE06 relaxation of the perfect supercell, and band edges in the primitive cell, in our DFT code (144 atoms): 24 s on one H200.", "HSE06 electron–phonon couplings with the band edges in our DFT code (144 atoms): 106 s on one H100.", "DD-r²SCAN in our DFT code: both charges' relaxations, the points of both curves, and the searches for lower electronic states (144 atoms): 418 s on one H100.", "DD-r²SCAN relaxation of the perfect supercell, and band edges in the primitive cell, in our DFT code (144 atoms): 24 s on one H200.", "HISS in our DFT code: both charges' relaxations, the points of both curves, and the searches for lower electronic states (144 atoms): 460 s on one H100.", "HISS relaxation of the perfect supercell, and band edges in the primitive cell, in our DFT code (144 atoms): 34 s on one H200.", "r²SCAN in our DFT code: both charges' relaxations, the points of both curves, and the searches for lower electronic states (144 atoms): 1,796 s on 32 vCPUs (Intel Xeon 6975P-C).", "r²SCAN relaxation of the perfect supercell, and band edges in the primitive cell, in our DFT code (144 atoms): 17 s on 32 vCPUs (AMD EPYC)."]}